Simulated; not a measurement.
{"formula": "Sc2NiRh", "space_group": "Fm-3m", "property": "plasma frequency and Fermi velocity", "method": {"name": "r²SCAN", "program": "The DFT code and BoltzTraP2 26.3.1", "known_error": "In our tests on 28 metals, its plasma frequencies missed the measured ones by 13% in the median and were mostly too high, most of all in the magnets Fe and FeSn, at 1.7 and 2.6 times the measured."}, "notes": ["BoltzTraP2 interpolated the bands from 120 irreducible k-points. The sums over the Fermi surface are at 300 K, without spin–orbit coupling. The plasma frequency is Drude's, unscreened. All electrons are taken to have one mean free path λ, which isn't calculated. Correlations that make electrons heavier are left out."], "structure": {"cell": {"a": 6.369}, "sites": [["Sc", "8c", 0.25, 0.25, 0.25], ["Ni", "4a", 0, 0, 0], ["Rh", "4b", 0.5, 0.5, 0.5]], "relaxed_in": "r²SCAN", "starting_structure": "a calculated one from the Alexandria database"}, "values": {"plasma_frequency_eV": 5.86, "rms_fermi_velocity_1e5_m_per_s": 5.88, "resistivity_times_mean_free_path_1e-16_ohm_m2": 8.83}, "ground_state": {"method": "r²SCAN", "program": "dft", "energy_above_hull_meV_per_atom": 20, "magnetic_order": "none"}, "notes_on_the_results": {"notes": ["On their own k-mesh, these sums have 0.61 states per eV and atom at the Fermi level."]}, "run_times": {"this_property": ["r²SCAN single point with band energies, 3 runs (4 atoms, 9×9×9 k-mesh): from 7 s (bands at 47 k-points) to 10 s (bands at 320 k-points) on 4 vCPUs (AMD EPYC), summing to 25 s.", "BoltzTraP2, band interpolation and Boltzmann transport, 2 runs (4 atoms, 3 bands): 7 s (47 irreducible k-points) and 8 s (120 irreducible k-points) on 4 vCPUs (AMD EPYC).", "Together these used 2.7 vCPU-minutes."]}}